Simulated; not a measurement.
{"formula": "Y3TaO7", "space_group": "P-1", "property": "Seebeck coefficient against doping and temperature", "of": {"carriers": "holes"}, "method": {"name": "Boltzmann equation at a constant relaxation time, on r²SCAN's bands with spin–orbit coupling", "program": "The DFT code and BoltzTraP2 26.3.1", "known_error": "In our only tests with gaps over 1 eV in r²SCAN, on three oxides and TiCoSb, whose gaps reach 2.2 eV, it fell short of all 14 measured coefficients, typically by a third."}, "notes": ["BoltzTraP2 interpolated the bands from 304 k-points that symmetry leaves distinct, and misses further points near the edges by about 1 meV.", "Each mass is that of one parabolic band with as many holes and the same conductivity or Seebeck coefficient.", "The values without an axis are for grains of all orientations side by side. In so low a symmetry the axes are the conductivity's principal ones, which are found anew at each doping and temperature.", "While one sign of carrier conducts, the coefficient depends on how the relaxation time changes with energy, and not on its length. The second set of values has scattering in proportion to the density of states, which in doped crystals missed measurements by more, nearly always falling short, and sometimes had the wrong sign.", "Doping only moves the Fermi level in the static crystal's bands, which is crude at 10²¹ per cm³. Phonon drag and polarons are left out, and whether the crystal can be so doped or so heated isn't calculated.", "The remaining notes are on the crystal's structure and ground state.", "In a wide-gap oxide of Ti, V, Nb, Ta, Mo or W, the gap in r²SCAN is typically 0 to 15% below the measured edge of absorption, by our tests."], "caution": "Some of these results are doubtful; see the notes after them.", "structure": {"cell": {"a": 6.335, "b": 6.447, "c": 7.539, "alpha": 73.19, "beta": 89.79, "gamma": 82.39}, "sites": [["Y", "2i", 0.2633, 0.4634, 0.3838], ["Y", "2i", 0.2643, 0.4576, 0.8904], ["Y", "2i", 0.4555, 0.9927, 0.75], ["Ta", "1a", 0, 0, 0], ["Ta", "1b", 0, 0, 0.5], ["O", "2i", 0.0751, 0.6689, 0.1045], ["O", "2i", 0.079, 0.6768, 0.5542], ["O", "2i", 0.0863, 0.9599, 0.7607], ["O", "2i", 0.2906, 0.068, 0.0174], ["O", "2i", 0.2911, 0.0704, 0.4492], ["O", "2i", 0.443, 0.3474, 0.6647], ["O", "2i", 0.4602, 0.3612, 0.1595]], "relaxed_in": "r²SCAN", "starting_structure": "a guess, made by putting other elements into another crystal's structure, and relaxing or resizing it with learned potentials"}, "values": {"net_doping_per_cm3": [1e+18, 1e+19, 1e+20, 1e+21], "seebeck_coefficient_microvolt_per_K": {"300 K": [690, 492, 297, 123], "600 K": [782, 584, 386, 194], "900 K": [826, 628, 430, 234]}, "seebeck_coefficient_with_scattering_by_density_of_states_microvolt_per_K": {"300 K": [606, 408, 214, 48], "600 K": [722, 524, 327, 144], "900 K": [786, 588, 390, 201]}, "seebeck_coefficient_by_axis_microvolt_per_K": {"best conducting": {"300 K": [683, 485, 290, 114], "600 K": [770, 572, 374, 182], "900 K": [811, 613, 415, 218]}, "second": {"300 K": [687, 489, 295, 132], "600 K": [805, 607, 410, 225], "900 K": [860, 661, 463, 268]}, "third": {"300 K": [742, 544, 347, 153], "600 K": [800, 601, 402, 200], "900 K": [828, 630, 432, 235]}}, "conductivity_over_relaxation_time_1e18_per_ohm_m_s": {"300 K": [0.0078, 0.078, 0.75, 5.4], "600 K": [0.0041, 0.041, 0.4, 3.5], "900 K": [0.0029, 0.029, 0.29, 2.7]}, "conductivity_over_relaxation_time_by_axis_1e18_per_ohm_m_s": {"best conducting": {"300 K": [0.016, 0.16, 1.5, 11], "600 K": [0.0078, 0.078, 0.77, 6.5], "900 K": [0.0053, 0.052, 0.52, 4.7]}, "second": {"300 K": [0.0048, 0.048, 0.46, 3.4], "600 K": [0.0026, 0.026, 0.26, 2.4], "900 K": [0.0022, 0.022, 0.22, 2.1]}, "third": {"300 K": [0.0025, 0.025, 0.24, 2.1], "600 K": [0.0018, 0.018, 0.17, 1.5], "900 K": [0.0013, 0.013, 0.13, 1.2]}}, "fermi_level_below_the_valence_band_top_eV": {"300 K": [-0.15, -0.09, -0.03, 0.04], "600 K": [-0.37, -0.25, -0.13, 0.0], "900 K": [-0.61, -0.43, -0.25, -0.06]}, "conductivity_mass_in_electron_masses": {"300 K": [3.6, 3.6, 3.8, 5.2], "600 K": [6.9, 6.9, 7.0, 8.1], "900 K": [9.7, 9.7, 9.8, 11]}, "seebeck_mass_in_electron_masses": {"300 K": [4.6, 4.6, 4.6, 4.6], "600 K": [4.7, 4.7, 4.7, 4.6], "900 K": [4.4, 4.4, 4.4, 4.3]}, "highest_power_factor_over_relaxation_time_1e10_W_per_m_K2_s": {"300 K": 9.4, "600 K": 13, "900 K": 15}, "doping_at_that_power_factor_per_cm3": {"300 K": 5e+20, "600 K": 1e+21, "900 K": 1e+21}, "seebeck_coefficient_at_that_power_factor_microvolt_per_K": {"300 K": 177, "600 K": 194, "900 K": 234}, "gap_of_these_bands_eV": 4.09}, "ground_state": {"method": "r²SCAN", "program": "dft", "energy_above_hull_meV_per_atom": 0, "magnetic_order": "none"}, "notes_on_the_results": {"notes": ["The bands have a gap of 4.09 eV, against a gap of 4.14 eV without spin–orbit coupling.", "Within 0.3 eV of their top, the valence bands have maxima at Γ (one valley), at a point near k = (0.43, 0.22, −0.17) (2 valleys, 0.03 eV lower), at a point near k = (0.42, 0.35, −0.25) (2 valleys, 0.12 eV lower), at Γ (one valley, 0.22 eV lower) and further off at other points. Here k is in the reciprocal axes of the conventional cell. Valleys with a barrier of under 15 meV between them count as one.", "The highest power factor is sought among the dopings of 10¹⁷ to 10²¹ per cm³ that give the coefficient the carriers' own sign, and leave the Fermi level within 0.5 eV of the gap. At 600 and 900 K it is still rising at one of those limits."]}, "run_times": {"this_property": ["r²SCAN+SOC single point with band energies, 3 runs (22 atoms, 36 k-points): from 43 s (bands at 74 k-points) to 47 s (bands at 129 k-points) on 16 vCPUs (AMD EPYC), summing to 2.3 min.", "BoltzTraP2, band interpolation and Boltzmann transport (22 atoms, 19 bands, 304 irreducible k-points): 5 s on 4 vCPUs (Intel Xeon).", "BoltzTraP2, band interpolation and search for valleys (22 atoms, 19 bands, 304 irreducible k-points): 3 s on 4 vCPUs (Intel Xeon).", "Together these used 37 vCPU-minutes."]}}